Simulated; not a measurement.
{"formula": "RbGdAgTe3", "space_group": "Cmcm", "property": "magnetic ground state among collinear orders", "method": {"name": "r²SCAN+rVV10", "program": "dft", "known_error": "On compounds whose moments are Gd's in our tests, it told rightly whether a magnet has a net moment or is an antiferromagnet in 74 of 88, and gave a net moment to 14 of the 68 antiferromagnets. Its competing phases and elements may have used any of our builds. Put on one zero, their energies agreed within 0.13 meV per atom in nine of ten, but about one magnetic run in fifty ended in another state."}, "notes": ["The moments are spins alone, and a site's is that within a sphere whose radius is about 0.4 of its atom's shortest bond.", "A label such as Te1 counts that element's sites, in the structure's order.", "The values with spin–orbit coupling rest on a further run, with no atom moved and the spins started along c. All the others leave it out.", "The polarisation is averaged over about 0.1 eV."], "caution": "Some of these results are doubtful; see the notes after them.", "structure": {"cell": {"a": 4.323, "b": 16.517, "c": 11.37}, "sites": [["Rb", "4c", 0, 0.2475, 0.25], ["Ag", "4c", 0, 0.5337, 0.25], ["Gd", "4a", 0, 0, 0], ["Te", "4c", 0, 0.9253, 0.25], ["Te", "8f", 0, 0.3701, 0.5513]], "relaxed_in": "r²SCAN+rVV10", "starting_structure": "a calculated one from the Open Quantum Materials Database"}, "values": {"magnetic_order": "ferromagnetic", "kind_of_order_is_decided_in_this_method": false, "net_moment_μB_per_formula_unit": 6.72, "magnetisation_T": 0.39, "site_moments_μB": {"Gd": 7.03, "Te1": -0.05, "Te2": -0.08}, "spin_polarisation_at_fermi_level_percent": 34, "with_spin_orbit": {"sizes_of_spin_moments_μB": {"Gd": 7.01}, "net_spin_moment_μB_per_formula_unit": 6.79}, "without_it_on_the_same_k_points": {"sizes_of_spin_moments_μB": {"Gd": 7.03}, "net_spin_moment_μB_per_formula_unit": 6.64}, "list_of_orders": [{"order": "parallel spins", "energy_meV_per_magnetic_atom": 0}, {"order": "spins opposed in none of the Gd–Gd pairs at 4.32 Å, half at 5.69 Å and all at 8.54 Å", "energy_meV_per_magnetic_atom": 0.1}, {"order": "spins opposed in none of the Gd–Gd pairs at 4.32 Å, none at 5.69 Å and all at 8.54 Å", "energy_meV_per_magnetic_atom": 0.6}, {"order": "spins opposed in none of the Gd–Gd pairs at 4.32 Å, half at 5.69 Å and none at 8.54 Å", "energy_meV_per_magnetic_atom": 1.1}, {"order": "spins opposed in all of the Gd–Gd pairs at 4.32 Å, none at 5.69 Å and half at 8.54 Å", "energy_meV_per_magnetic_atom": 2.0}]}, "ground_state": {"method": "r²SCAN+rVV10", "program": "dft", "energy_above_hull_meV_per_atom": 63}, "notes_on_the_results": {"notes": ["By their coarse meshes of k-points, the list's energies can be several meV off.", "The magnetic order is undecided, since the lowest states are too close to rank with confidence. One of them has opposed spins and no net moment, and the values are for another.", "This is the lowest state found from nine collinear starts. The list's distances and energies, per Gd, are from rougher runs with fewer k-points, on the structure relaxed from parallel spins. With the full k-points, and relaxed only where that promised a gain, the best other state (spins opposed in none of the pairs at 4.32 Å, none at 5.69 Å and all at 8.54 Å) lies 0.4 meV per Gd higher. The list leaves out further states, from +3.8 up.", "r²SCAN+rVV10 can choose the wrong magnetic order in a metal."]}}